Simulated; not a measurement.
{"material": "amorphous SiO₂/largely crystalline HfO₂ with an oxide layer of 75% Pa and 25% In", "family": "dipole layers between amorphous silica and largely crystalline hafnia", "design": {"dopant": "In", "codopant": "Pa", "share": 75}, "added_cations_1e14_per_cm2": {"In": 1.81, "Pa": 5.44}, "method": "Learned potentials made this structure. NEP89 quenched the two films, and PET-MAD relaxed them, and then, with every mass set to 25 u, melted the middle of the stack at 5000 K, held it at 3200 K for 4.5 ps, cooled it to 1400 K in 9 ps and then to 100 K, and relaxed it. r²SCAN at 500 eV (PAW, Γ point, dipole correction) then relaxed it for up to 12 steps, towards 0.12 eV/Å. Atoms tagged 0 stayed where the potentials put them, and those tagged 2 moved as one body. The undoped stacks' and crystalline oxides' values were calculated beforehand in the DFT code, with the same PAW files. A threshold shift is the vacuum step of a blank, which is the same stack with a layer of HfO₂, less this stack's.", "check_against_measurements": "This method missed its check: for six elements, differences between mean shifts were 0.32 V off, where 0.25 was allowed and predicting no change gives 0.44. That supports a large change's direction, and not its size. The other quantities are unchecked. No measured shift was compared for In. No measured shift was compared for Pa.", "limits": "There is no silicon channel, gate metal or fixed charge, and the layer was put at the interface by hand. The potentials have no explicit long-range electrostatics. PET-MAD's energies favour large dipoles more than r²SCAN's do, so it probably exaggerates differences between layers. The slab's free faces can set its gap. The melt's height is fixed by an assumed volume for each oxide, which the added thickness mostly repeats.", "note": "This is one small glass. Its step scatters from glass to glass by 0.6 to 1.2 V, depending on the layer, so only the mean of many is a prediction. A state's shares are as the DFT code divides it among the atoms, and another division would give other shares.", "zero_of_the_shifts": "The blank only adds HfO₂ to HfO₂, which should shift nothing, yet its vacuum step lies 0.26 ± 0.05 V from that of the stack with no layer, for an unknown cause. So the zero of these shifts is unsure by about that much, and those from the blank were mostly more negative than the measured ones. This layer's mean shift is negative from the blank and positive from the stack with no layer, so the calculation doesn't show which way it moves a threshold.", "threshold_shift_of_all_cells_V": {"mean": -0.176, "standard_error": 0.06, "cells": 127, "mean_from_the_stack_with_no_layer": 0.085}, "r2SCAN": {"vacuum_step_hafnia_less_silica_eV": -1.014, "slab_gap_eV": 2.855, "highest_filled_state_shares": {"O": 0.93, "Si": 0.0, "Hf": 0.04, "In": 0.0, "Pa": 0.04}, "lowest_empty_state_shares": {"O": 0.12, "Si": 0.01, "Hf": 0.0, "In": 0.01, "Pa": 0.86}, "threshold_shift_V": -0.578, "largest_force_left_eV_per_angstrom": 2.149, "dopants": {"In": {"effective_coordination_number": 4.14, "oxygen_bond_angstrom": 2.093, "share_of_its_oxygens_on_Si": 0.5, "share_of_its_oxygens_on_Hf": 0.25}, "Pa": {"effective_coordination_number": 5.77, "oxygen_bond_angstrom": 2.199, "share_of_its_oxygens_on_Si": 0.17, "share_of_its_oxygens_on_Hf": 0.66}}, "Si_O_Si_bridges": 43, "oxygens_on_one_Si": 10, "O_O_bonds": 0}, "structure_from_the_learned_potentials": {"cell_angstrom": [10.5, 10.5, 30.0], "elements": "O O O Si O O Si O O Si Si Si O O Si Si O Si O Si O Si Si Si O O Si O Si O O O Si Si O O Si O O Si O O Si O O O O O O O O O O Si O Si Si O O Si O O O O O O O O Si O O O O O O O Hf Hf Hf Hf Hf Hf O Hf O Hf O O O O Hf O Hf O O O Hf O O Hf O O O O O O Hf Hf O O O O Hf Hf O O O O O O O O O O Hf O O O O O Hf Hf Hf Hf O Hf O Hf O O O O O Hf O O O O O O O O In Pa O Pa O O O O O Pa Pa O Pa In O O O Pa", "tags": "10010000100000111011110111110010001010000100001011110011000110000111010121122221211111121222112222112211111121212121211121222121221122221212122111111111111111111111111111", "positions_angstrom": [[9.761, 8.029, 15.348], [1.394, 6.51, 7.661], [8.62, 4.161, 5.404], [10.038, 7.486, 11.206], [8.257, 10.079, 8.943], [5.277, 7.773, 5.876], [3.845, 8.242, 6.443], [9.301, 0.424, 6.842], [3.593, 5.603, 12.71], [4.896, 7.31, 9.154], [1.675, 0.043, 9.029], [8.517, 4.153, 8.532], [9.757, 8.275, 7.575], [2.667, 0.768, 7.992], [8.156, 9.965, 10.559], [7.429, 2.259, 11.034], [10.457, 1.752, 20.247], [6.628, 7.547, 6.729], [4.45, 6.255, 10.285], [4.593, 1.599, 11.841], [4.243, 2.074, 10.299], [7.542, 8.356, 17.011], [4.367, 3.67, 6.446], [5.369, 9.183, 11.488], [8.921, 8.607, 10.91], [6.85, 7.054, 16.275], [8.262, 5.087, 11.504], [0.564, 8.337, 12.089], [2.022, 5.938, 6.279], [6.277, 7.185, 8.296], [6.85, 9.775, 11.473], [3.202, 4.806, 6.312], [3.911, 0.792, 6.982], [8.727, 9.536, 7.493], [6.646, 2.555, 9.64], [3.847, 7.892, 8.047], [1.912, 9.225, 11.86], [3.892, 2.138, 6.024], [4.679, 3.568, 8.036], [0.535, 7.675, 8.382], [0.061, 2.708, 6.572], [8.316, 3.434, 11.795], [7.195, 4.681, 6.074], [7.486, 8.92, 6.662], [1.434, 8.998, 8.625], [0.747, 5.16, 5.562], [5.228, 7.826, 12.411], [3.81, 9.864, 6.201], [0.14, 7.013, 9.79], [8.479, 1.011, 11.053], [5.113, 8.718, 9.974], [6.459, 1.92, 20.516], [7.202, 4.192, 7.612], [10.064, 4.243, 6.223], [2.832, 1.897, 20.258], [4.026, 6.822, 11.816], [5.148, 2.332, 8.964], [7.341, 6.294, 6.013], [0.371, 0.977, 8.828], [9.373, 9.584, 15.424], [1.939, 10.346, 10.638], [2.702, 7.331, 5.689], [9.688, 4.899, 7.675], [8.979, 2.593, 8.648], [5.714, 4.137, 5.596], [7.598, 1.929, 16.589], [7.001, 5.629, 12.338], [8.224, 5.009, 9.874], [9.943, 1.676, 7.697], [2.048, 10.06, 13.243], [5.21, 1.019, 7.978], [4.48, 10.472, 11.932], [10.048, 0.805, 24.596], [3.398, 5.002, 17.159], [8.209, 3.402, 19.113], [1.299, 3.198, 22.58], [3.052, 4.616, 23.062], [1.299, 1.953, 24.168], [8.305, 7.198, 24.171], [0.124, 7.065, 16.973], [6.551, 4.617, 23.061], [8.501, 2.201, 20.626], [6.617, 9.084, 18.103], [1.052, 8.189, 20.437], [2.146, 3.174, 15.089], [4.557, 0.998, 20.369], [3.351, 9.828, 21.028], [8.31, 8.447, 22.589], [9.986, 4.31, 20.958], [1.301, 5.726, 22.781], [10.052, 9.862, 23.074], [1.302, 8.448, 22.588], [1.385, 3.181, 20.524], [0.046, 2.488, 17.612], [10.055, 8.494, 24.551], [3.05, 8.496, 24.544], [8.3, 1.951, 24.166], [3.049, 3.248, 24.536], [4.097, 7.572, 18.251], [8.599, 5.577, 20.144], [10.05, 3.247, 24.542], [4.8, 0.478, 22.778], [10.082, 9.626, 20.971], [4.414, 10.106, 18.916], [7.125, 7.158, 20.057], [0.063, 5.263, 16.138], [2.929, 9.288, 17.478], [6.093, 3.707, 19.295], [4.802, 5.73, 22.773], [2.202, 0.842, 17.197], [6.548, 3.247, 24.532], [2.972, 7.325, 20.619], [3.048, 9.864, 23.07], [5.201, 5.939, 17.186], [3.055, 6.053, 24.59], [2.782, 4.653, 20.959], [8.302, 0.474, 22.782], [1.701, 4.074, 18.745], [4.818, 2.244, 18.572], [1.337, 9.57, 18.935], [3.05, 0.808, 24.592], [4.515, 2.362, 15.983], [1.298, 0.476, 22.783], [4.798, 3.204, 22.578], [6.55, 9.865, 23.07], [8.943, 8.144, 17.856], [6.552, 6.054, 24.589], [1.185, 6.862, 18.809], [8.306, 3.198, 22.58], [8.303, 5.727, 22.778], [0.056, 0.634, 18.403], [4.629, 8.448, 20.231], [4.799, 1.953, 24.162], [4.803, 7.2, 24.168], [10.051, 6.052, 24.594], [10.052, 4.613, 23.066], [8.615, 0.461, 19.225], [1.302, 7.199, 24.172], [6.903, 4.62, 20.93], [6.553, 8.496, 24.542], [7.88, 4.124, 14.903], [4.801, 8.452, 22.586], [6.548, 0.807, 24.59], [2.861, 5.748, 19.249], [2.934, 8.005, 11.535], [6.569, 4.535, 17.505], [9.765, 7.177, 20.541], [5.031, 5.375, 15.162], [6.251, 9.715, 20.906], [9.178, 5.625, 18.234], [0.482, 2.052, 12.582], [6.189, 2.05, 12.096], [6.843, 5.832, 14.346], [2.822, 2.884, 17.19], [1.79, 8.08, 16.491], [1.216, 1.335, 14.105], [4.873, 5.323, 19.212], [4.398, 9.923, 16.195], [10.158, 10.391, 16.592], [3.668, 2.304, 12.952], [9.488, 6.106, 11.894], [8.177, 8.915, 20.042], [8.093, 1.955, 14.269], [9.896, 2.522, 15.024], [5.83, 0.748, 16.678], [3.762, 4.082, 14.075], [7.756, 9.525, 15.876], [9.43, 0.064, 14.122], [6.421, 0.935, 14.521], [9.141, 3.919, 16.889]]}, "structure_after_r2SCAN": {"cell_angstrom": [10.5, 10.5, 30.0], "elements": "O O O Si O O Si O O Si Si Si O O Si Si O Si O Si O Si Si Si O O Si O Si O O O Si Si O O Si O O Si O O Si O O O O O O O O O O Si O Si Si O O Si O O O O O O O O Si O O O O O O O Hf Hf Hf Hf Hf Hf O Hf O Hf O O O O Hf O Hf O O O Hf O O Hf O O O O O O Hf Hf O O O O Hf Hf O O O O O O O O O O Hf O O O O O Hf Hf Hf Hf O Hf O Hf O O O O O Hf O O O O O O O O In Pa O Pa O O O O O Pa Pa O Pa In O O O Pa", "tags": "10010000100000111011110111110010001010000100001011110011000110000111010121122221211111121222112222112211111121212121211121222121221122221212122111111111111111111111111111", "positions_angstrom": [[10.0, 7.97, 15.244], [1.394, 6.51, 7.661], [8.62, 4.161, 5.404], [10.051, 7.468, 11.204], [8.257, 10.079, 8.943], [5.277, 7.773, 5.876], [3.845, 8.242, 6.443], [9.301, 0.424, 6.842], [3.581, 5.56, 12.68], [4.896, 7.31, 9.154], [1.675, 0.043, 9.029], [8.517, 4.153, 8.532], [9.757, 8.275, 7.575], [2.667, 0.768, 7.992], [8.17, 9.951, 10.558], [7.393, 2.258, 10.999], [10.693, 1.692, 20.275], [6.628, 7.547, 6.729], [4.493, 6.232, 10.275], [4.572, 1.576, 11.786], [4.203, 2.057, 10.256], [7.829, 8.171, 16.866], [4.367, 3.67, 6.446], [5.371, 9.159, 11.476], [8.93, 8.588, 10.909], [7.205, 6.98, 15.961], [8.295, 5.083, 11.443], [0.568, 8.32, 12.093], [2.022, 5.938, 6.279], [6.277, 7.185, 8.296], [6.851, 9.745, 11.438], [3.202, 4.806, 6.312], [3.911, 0.792, 6.982], [8.727, 9.536, 7.493], [6.65, 2.561, 9.597], [3.847, 7.892, 8.047], [1.929, 9.169, 11.828], [3.892, 2.138, 6.024], [4.679, 3.568, 8.036], [0.535, 7.675, 8.382], [0.061, 2.708, 6.572], [8.336, 3.422, 11.72], [7.195, 4.681, 6.074], [7.486, 8.92, 6.662], [1.434, 8.998, 8.625], [0.747, 5.16, 5.562], [5.201, 7.815, 12.4], [3.81, 9.864, 6.201], [0.144, 7.003, 9.785], [8.451, 1.01, 11.075], [5.1, 8.723, 9.959], [6.676, 1.819, 20.13], [7.202, 4.192, 7.612], [10.064, 4.243, 6.223], [2.972, 1.689, 19.402], [4.029, 6.786, 11.799], [5.148, 2.332, 8.964], [7.341, 6.294, 6.013], [0.371, 0.977, 8.828], [9.681, 9.527, 15.475], [1.936, 10.328, 10.635], [2.702, 7.331, 5.689], [9.688, 4.899, 7.675], [8.979, 2.593, 8.648], [5.714, 4.137, 5.596], [7.96, 1.957, 16.264], [7.026, 5.644, 12.228], [8.24, 5.045, 9.834], [9.943, 1.676, 7.697], [2.141, 10.018, 13.196], [5.21, 1.019, 7.978], [4.493, 10.459, 11.903], [10.498, 0.704, 24.24], [3.846, 4.82, 16.957], [8.619, 3.262, 18.897], [1.748, 3.097, 22.224], [3.501, 4.514, 22.706], [1.748, 1.852, 23.812], [8.754, 7.096, 23.815], [0.48, 6.918, 16.719], [7.0, 4.515, 22.705], [8.704, 1.94, 20.37], [6.828, 8.531, 18.047], [1.577, 8.092, 20.067], [2.418, 3.147, 15.14], [4.788, 0.942, 19.916], [3.804, 9.775, 20.622], [8.76, 8.346, 22.233], [10.527, 4.378, 20.642], [1.75, 5.625, 22.425], [10.501, 9.76, 22.718], [1.752, 8.346, 22.232], [1.688, 3.071, 20.142], [0.564, 2.267, 17.75], [10.504, 8.393, 24.195], [3.5, 8.395, 24.188], [8.75, 1.849, 23.81], [3.498, 3.147, 24.181], [4.371, 7.49, 17.785], [9.02, 5.426, 19.89], [10.499, 3.145, 24.186], [5.249, 0.376, 22.422], [10.641, 9.584, 20.513], [4.88, 10.088, 18.434], [7.584, 6.962, 19.996], [0.362, 5.136, 15.881], [3.302, 9.178, 16.954], [6.468, 3.678, 18.976], [5.252, 5.629, 22.417], [2.574, 0.706, 16.338], [6.997, 3.146, 24.176], [3.471, 7.262, 20.225], [3.498, 9.763, 22.714], [5.567, 5.897, 16.902], [3.505, 5.952, 24.234], [3.206, 4.439, 20.566], [8.752, 0.373, 22.426], [2.037, 4.078, 18.397], [5.12, 2.318, 18.229], [1.882, 9.437, 18.529], [3.499, 0.706, 24.237], [4.901, 2.384, 15.663], [1.747, 0.374, 22.427], [5.247, 3.102, 22.222], [6.999, 9.764, 22.714], [9.226, 7.949, 17.69], [7.001, 5.952, 24.233], [1.576, 6.746, 18.508], [8.755, 3.097, 22.224], [8.752, 5.626, 22.422], [0.439, 0.456, 18.519], [5.128, 8.383, 19.732], [5.248, 1.852, 23.806], [5.253, 7.099, 23.812], [10.5, 5.95, 24.238], [10.501, 4.512, 22.71], [8.907, 0.314, 19.068], [1.751, 7.097, 23.816], [7.291, 4.471, 20.614], [7.002, 8.394, 24.186], [8.497, 4.06, 14.624], [5.251, 8.351, 22.23], [6.997, 0.706, 24.234], [3.278, 5.648, 18.938], [2.914, 7.942, 11.459], [7.025, 4.528, 17.24], [10.194, 7.116, 20.212], [5.407, 5.271, 14.925], [6.768, 9.568, 20.583], [9.595, 5.48, 17.982], [0.379, 2.07, 12.846], [6.122, 2.105, 12.012], [7.289, 5.673, 14.26], [3.247, 2.713, 17.128], [2.133, 7.91, 16.105], [1.573, 1.302, 14.191], [5.342, 5.379, 18.937], [4.89, 9.83, 15.779], [10.511, 10.202, 16.685], [3.619, 2.251, 12.897], [9.533, 6.071, 11.896], [8.642, 8.679, 19.85], [8.738, 1.943, 13.889], [10.34, 2.298, 15.216], [6.278, 0.726, 16.165], [4.017, 4.037, 14.009], [8.041, 9.494, 15.915], [9.83, -0.006, 14.175], [7.034, 0.876, 14.162], [9.56, 3.736, 16.752]]}, "run_times": ["melt and quench of 2 cells with the learned potential PET-MAD, 64 runs (170 atoms): 4,447 to 6,312 s each on 4 vCPUs (AMD EPYC).", "r²SCAN relaxation, 128 runs (170 atoms): 335 to 3,341 s each on 16 vCPUs (AMD EPYC, Intel Xeon).", "HSE06 single point, 4 runs (170 atoms): 583 to 734 s each on 16 vCPUs (AMD EPYC)."]}